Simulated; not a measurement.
{"title": "Diffusion of C through Mo₃Si, as an interstitial", "series": ["C in silicides, between the sites", "Light impurities in Mo₃Si, between the sites"], "method": "Plane-wave PAW DFT in VASP 6.6.1, in a neutral periodic cell of the ideal crystal, of fixed size, with no spin–orbit coupling. The supercells have no spin, though PBEsol tested the guest's main structures for a moment. The learned potentials PET-MAD-S 1.6 and PET-OMat-S 1.0 proposed structures and shaped the optimiser's steps, and give none of the values. r²SCAN relaxed them with quicker settings: a coarse 2×2×2 k-mesh, a smearing of 0.2 eV, a cutoff of 400 eV, and softer PAW datasets, some with fewer semicore shells. Those also gave the guest's force constants, by central differences with the host held still. Its final energies are single points at 500 eV, with the recommended or harder datasets, on a 4×4×4 mesh in the coarse mesh's density (Harris's energy), extrapolated from a smearing of 0.1 eV to none. For those each structure was given any symmetry that it had within 0.1 Å, and stretched to those datasets' lattice, which was relaxed at 800 eV. r²SCAN+rVV10, PBEsol and RPBE gave single points at those structures on the coarse mesh, stretched to each one's own lattice (for r²SCAN+rVV10 only to first order, by the pressure), and take r²SCAN's correction for the mesh and its force constants. Each relaxed its own gases and elements.", "search": "Between them the potentials found 9 forms and tried 98 paths. r²SCAN's runs on those that could matter numbered 13 for single points, 2 for relaxations and 5 for searches for saddles. Each new saddle that converged was followed down to its ends. Twenty random cases were searched again, harder and from another seed but with the same potentials. They gave no path that was over 0.02 eV (1%) lower. The guest may push out a host atom that stays near, but the crystal has no other defect. In a real film, grain boundaries are often much faster than the lattice.", "definitions": "A migration barrier is the highest saddle of the lowest path found on which the guest can travel without end in those directions, over its lowest form. Directions are on the conventional cell's three axes. The diffusivity is a lone interstitial's, from harmonic transition-state theory for each hop found, summed over the crystal's network of them. It counts only the guest's own vibrations, and leaves out the host's, tunnelling, recrossing, expansion, melting and changes of phase. The theory fails where a barrier is under a few kT, and an error of 0.1 eV is 0.75 decades at 400 °C. The activation energy and D₀ are those of the tangent to ln D against 1/kT. The permeability is the interstitials' steady flux times a film's thickness, with 1 bar of each named gas on one side and no guest on the other. It assumes a dilute solution, surfaces in equilibrium with the gases, and that no compound of the guest forms, so under a reactive gas it's only a coefficient, to be scaled down to the guest's real activity. A relaxation volume is the defect's swelling of the crystal at a fixed shape: the rise in the cell's pressure times its volume, over the bulk modulus for an even scaling of the perfect crystal. A free crystal's can differ much where the crystal is anisotropic or its atoms shift under pressure, and a small one even in sign. The strain energy is roughly what the even swelling would release, and hasn't been taken off.", "known_errors": "The main method was set against measurements of B, C, N or O in compounds: 1 of its activation energies was off by 8% (0.17 eV too high). That had too few cases for a verdict. Any other quantity here is unchecked. In tests, a still finer mesh moved barriers by up to 0.04 eV (3%) in eight cases, harder datasets at 600 eV by up to 0.01 eV (1%) in six, and a self-consistent density by as much in five. The fine mesh's own correction can be 0.2 eV (about 10%), so the path that the coarse one chose may not be quite the lowest. The cell's size wasn't tested. Relaxation volumes come from the coarse mesh, and were up to 12% off for five interstitials, and probably about 20% for copper's vacancy, though one doubtful test gave 50%. A hop that seemed to lie well under the highest had only one single point, which can miss its top.", "host": {"name": "Mo₃Si", "structure": "Cr₃Si type (A15)", "space_group": "Pm-3n (223)", "r²SCAN lattice constants, Å": [4.89, 4.89, 4.89], "r²SCAN bulk modulus, under a uniform stretch with no relaxation, GPa": 265, "supercell": "128 sites, about 14 Å or more from their images", "formation energy, eV per atom": {"r²SCAN": -0.33, "r²SCAN+rVV10": -0.34, "PBEsol": -0.37, "RPBE": -0.31}, "r²SCAN mean Bader charges, e": {"Mo": 0.2, "Si": -0.61}}, "traps": "In r²SCAN, the Mo vacancy binds this guest by 2.25 eV. In r²SCAN, the Si vacancy binds this guest by 2.62 eV. With vacancies in equilibrium, r²SCAN has at most about 10^-1 of the guests as interstitials at 400 °C. So a measured diffusivity would be that much lower, unless the guest moves faster with vacancies, which wasn't calculated. Such traps lower the effective diffusivity, but not the steady permeation by interstitials.", "values": {"migration barrier in all three dimensions, eV": {"static": {"r²SCAN": 0.38, "r²SCAN+rVV10": 0.38, "PBEsol": 0.27, "RPBE": 0.3}, "with zero-point energies": {"r²SCAN": 0.36, "r²SCAN+rVV10": 0.36, "PBEsol": 0.25, "RPBE": 0.27}}, "agreement": "r²SCAN, r²SCAN+rVV10, PBEsol and RPBE put the lowest static barrier from 0.27 to 0.38 eV, a spread of 29% of r²SCAN's value.", "diffusivity": {"log₁₀ D, with D in m²/s": {"100 °C": {"r²SCAN": -11.7, "r²SCAN+rVV10": -11.7, "PBEsol": -10.2, "RPBE": -10.6}, "400 °C": {"r²SCAN": -9.4, "r²SCAN+rVV10": -9.5, "PBEsol": -8.7, "RPBE": -8.8}, "800 °C": {"r²SCAN": -8.5, "r²SCAN+rVV10": -8.5, "PBEsol": -7.9, "RPBE": -8.1}}, "activation energy at 400 °C, eV": {"r²SCAN": 0.36, "r²SCAN+rVV10": 0.37, "PBEsol": 0.26, "RPBE": 0.28}, "log₁₀ D₀ at 400 °C, with D₀ in m²/s": {"r²SCAN": -6.7, "r²SCAN+rVV10": -6.7, "PBEsol": -6.7, "RPBE": -6.7}}, "log₁₀ of the permeability, in atoms m⁻¹ s⁻¹": {"under CH₄ and H₂": {"100 °C": {"r²SCAN": -38.3, "r²SCAN+rVV10": -37.2, "PBEsol": -36.1, "RPBE": -35.4}, "400 °C": {"r²SCAN": -8.7, "r²SCAN+rVV10": -8.1, "PBEsol": -7.5, "RPBE": -7.1}, "800 °C": {"r²SCAN": 5.2, "r²SCAN+rVV10": 5.6, "PBEsol": 6.0, "RPBE": 6.2}}}}, "the lowest form, in r²SCAN": {"form": "The guest lies 1.19 Å from the nearest site, which is one of Si.", "guest's nearest atoms' distances, Å": {"Si": [1.74], "Mo": [1.92]}, "guest's Bader charge, e": -1.88, "guest's Bader volume, Å³": 10.3, "quanta of the guest's vibrations, meV": [32, 49, 127], "relaxation volume, Å³": 9.4, "strain energy of the fixed cell, eV": 0.04, "atoms around the guest (x y z from it, Å)": "Si -1.44 0.00 -0.98; Mo 1.77 0.00 0.73; Mo 1.43 0.00 -1.84; Mo -0.95 -1.22 1.77; Mo -0.95 1.22 1.77; Mo 0.20 2.35 -0.64; Mo 0.20 -2.35 -0.64; Si 1.50 -2.47 1.82; Si 1.50 2.47 1.82; Mo -2.26 -2.48 -0.67; Mo -2.26 2.48 -0.67; Mo 1.51 0.00 3.10"}, "the highest saddle for travel in all three dimensions, in r²SCAN": {"on a hop in which": "the guest moves 0.99 Å", "form": "The guest lies 1.57 Å from the nearest site, which is one of Mo.", "guest's nearest atoms' distances, Å": {"Mo": [1.92, 1.93, 2.19, 2.23], "Si": [1.96]}, "guest's Bader charge, e": -1.6, "guest's Bader volume, Å³": 9.6, "quanta of the guest's vibrations across the path, meV": [55, 108], "relaxation volume, Å³": 9.8, "strain energy of the fixed cell, eV": 0.04, "atoms around the guest (x y z from it, Å)": "Mo -0.68 1.78 0.27; Mo 0.83 -1.23 -1.23; Si -0.60 -1.07 1.54; Mo -1.71 -0.94 -1.00; Mo 1.79 0.23 1.31; Mo -0.51 1.44 -2.22; Si 1.97 1.52 -1.08; Mo -0.57 1.54 2.68; Mo 1.93 -2.23 1.40; Mo -3.02 0.29 1.45"}, "path": {"about": "These hops can be repeated without end, with any steps between forms that differ by under 0.35 Å, which are taken to have no barrier and aren't listed. Energies here are r²SCAN's with the quicker settings, which can be 0.1 eV or more off, over form A, which is the lowest. A form with no energy wasn't fully relaxed in DFT, and its shape may be a learned potential's.", "forms": {"A": {"energy, eV": 0.0, "form": "The guest lies 1.19 Å from the nearest site, which is one of Si.", "guest's nearest atoms' distances, Å": {"Si": [1.74], "Mo": [1.92]}}, "B": {"energy, eV": null, "form": "The guest lies 1.24 Å from the nearest site, which is one of Si.", "guest's nearest atoms' distances, Å": {"Si": [1.76], "Mo": [1.94, 2.13, 2.14]}}, "C": {"energy, eV": null, "form": "The guest lies 1.25 Å from the nearest site, which is one of Si.", "guest's nearest atoms' distances, Å": {"Si": [1.77], "Mo": [2.01, 2.03, 2.1]}}, "D": {"energy, eV": null, "form": "The guest lies 1.5 Å from the nearest site, which is one of Mo.", "guest's nearest atoms' distances, Å": {"Mo": [1.89, 1.9, 2.29, 2.3, 2.38], "Si": [2.22, 2.36]}}}, "hops": [{"from": "A", "to": "B", "top, eV": null, "note": "No saddle was shown to join these forms. The path is a learned potential's or a straight one, which DFT checked only by single points."}, {"from": "C", "to": "D", "in which": "the guest moves 0.99 Å", "top, eV": 0.41}, {"from": "D", "to": "C", "in which": "the guest moves 0.99 Å", "top, eV": 0.41}, {"from": "B", "to": "A", "top, eV": null, "note": "No saddle was shown to join these forms. The path is a learned potential's or a straight one, which DFT checked only by single points."}]}, "run_times": ["a perfect crystal, relaxed in r²SCAN in VASP, 5 runs (1 to 8 atoms): 68 to 553 s each on 32 vCPUs (AMD EPYC, Intel Xeon).", "a perfect crystal, relaxed in PBEsol in VASP, 4 runs (1 to 8 atoms): 35 to 186 s each on 32 vCPUs (AMD EPYC).", "a perfect crystal, relaxed in RPBE in VASP, 4 runs (1 to 8 atoms): 33 to 226 s each on 32 vCPUs (AMD EPYC, Intel Xeon).", "a perfect crystal, relaxed in r²SCAN+rVV10 in VASP, 4 runs (1 to 8 atoms): 50 to 246 s each on 32 vCPUs (AMD EPYC).", "a reference gas, relaxed in r²SCAN in VASP, with its vibrations, 2 runs (2 to 5 atoms): 197 to 443 s each on 16 vCPUs (AMD EPYC).", "a reference gas, relaxed in PBEsol in VASP, with its vibrations, 2 runs (2 to 5 atoms): 195 to 223 s each on 16 vCPUs (AMD EPYC).", "a reference gas, relaxed in RPBE in VASP, with its vibrations, 2 runs (2 to 5 atoms): 90 to 269 s each on 16 vCPUs (AMD EPYC, Intel Xeon).", "a reference gas, relaxed in r²SCAN+rVV10 in VASP, with its vibrations, 2 runs (2 to 5 atoms): 550 to 2,214 s each on 16 vCPUs (AMD EPYC).", "single points in r²SCAN and r²SCAN+rVV10 in VASP, with Bader charges by critic2, and r²SCAN's levels on the fine mesh, 4 runs (128 to 129 atoms): 8,428 to 11,182 s each on 32 vCPUs (AMD EPYC, Intel Xeon).", "a PBEsol single point in VASP, on the coarse mesh, 4 runs (128 to 129 atoms): 1,387 to 1,985 s each on 16 vCPUs (AMD EPYC, Intel Xeon).", "a RPBE single point in VASP, on the coarse mesh, 4 runs (128 to 129 atoms): 1,518 to 3,376 s each on 16 vCPUs (AMD EPYC).", "a search for forms and paths with the learned potential PET-MAD-S 1.6, which only proposes structures (129 atoms): 1,383 s on 8 vCPUs (AMD EPYC).", "a search for forms and paths with the learned potential PET-OMat-S 1.0, which only proposes structures (129 atoms): 989 s on 8 vCPUs (Intel Xeon).", "the choice of the next runs, with any further paths from the learned potential PET-MAD-S 1.6, 5 runs: 2 to 4 s each on 4 vCPUs (AMD EPYC).", "a r²SCAN single point in VASP, to screen a proposed structure, 13 runs (129 atoms): 1,112 to 1,958 s each on 16 vCPUs (AMD EPYC, Intel Xeon).", "a r²SCAN relaxation in VASP, with the guest's force constants, 2 runs (129 atoms): 4,135 to 7,314 s each on 32 vCPUs (AMD EPYC).", "a r²SCAN search for a saddle in VASP, with the guest's force constants and a descent to its ends, 3 runs (129 atoms): 2,537 to 6,924 s each on 32 vCPUs (AMD EPYC).", "a r²SCAN search for a saddle in VASP, from an elastic band, with the guest's force constants and a descent to its ends, 2 runs (129 atoms): 6,116 to 32,778 s each on 32 vCPUs (AMD EPYC).", "PBEsol single points in VASP, with and without spin, 2 runs (129 atoms): 3,479 to 4,332 s each on 16 vCPUs (AMD EPYC, Intel Xeon)."]}